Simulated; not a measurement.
{"material": "amorphous Al₃O₃N", "defect": "interstitial Cu", "method": "These results are calculated by density functional theory, in the hybrid HSE06 unless a key names another functional. The film is modelled by 6 periodic cells, with no surface, which were chosen from 12 for a low energy and a wide gap. First the learned potential PET-MAD-S 1.6 quenched them from the melt at about 60 K/ps, with springs to keep hot anions from pairing. r²SCAN then aged each by keeping whichever of over 100 local disturbances lowered it, and r²SCAN+rVV10 relaxed it to zero stress. Plain r²SCAN then relaxed its atoms once more. Each site is a random hollow of a cell. The film only relaxes about the defect, and isn't melted or annealed with it, so an impurity that was there during growth may be bonded otherwise. The search can move the defect by a bond or more, and to another place at each charge. Our plane-wave PAW DFT code relaxed each charge at fixed volume and spin, first in r²SCAN (500 eV) from distorted starts and from the neighbouring charges' structures, and then in HSE06 (450 eV) from the best of those, and at some sites also from the bond that two holes make in the cell with nothing added, at the k-point (¼, ¼, ¼), with Γ too for the band edges. Spin–orbit coupling and zero-point motion are left out. Charged cells have Kumagai and Oba's correction, and vertical levels that of Gake et al., both in our own code, with the film's dielectric constants from perturbation theory in r²SCAN, at Γ in one to three of its cells. A carrier that is trapped away from the defect gets a point charge of its own, even in a neutral cell. Where such a neutral has one pair and no spin, the defect's point charge is shifted by the dipole of the ions' moves. With a distant carrier the correction is rough, and can be off by more than the error stated below.", "known_error": "In our tests, mostly on vacancies, H and main-group guests in oxides and nitrides, a site's thermodynamic level in HSE06 moved by 0.05 eV in VASP at the same structures (root mean square), by 0.2 in a cell four times as large, and by 0.2 with 60% more starts, which moved a mean of six sites by 0.1. Most hardly moved, and a few by 1 eV or more. Those starts moved HSE06's vertical levels by 0.4 eV, and formation energies in both HSE06 and r²SCAN by 0.2, apart from two sites in Si₃N₄. Where we compared them, HSE06's gaps of such cells lay from about 1.5 eV under measured ones (SiO₂ and AlN) to about 1 over (Nb₂O₅), so whether a level near an edge is in a real film's gap isn't settled.", "check_against_measurements": "We found no measured level of an identified defect in an amorphous nitride. In HSE06, eleven vertical levels in amorphous oxides were 0.9 eV from measured absorption, photoemission and detrapping energies (root mean square), which misses our bar of 0.6, though an absorption also has the attraction that these leave out. The error in a change was 1.2 eV, against 2.1 for predicting none. HSE06's thermodynamic levels in two silicate glasses failed against redox potentials in melts: under 80% of pairs were in order, and changes were worse than predicting none. A melt compensates each charge and these cells don't, and the errors follow the defect's charge, by about 1 eV for each unit.", "definitions": "A level is the Fermi level at which two relaxed charges are equal in energy, whatever barrier lies between them. A vertical level keeps the atoms of its first charge, and has no attraction between electron and hole. Each method's edges are its own highest filled and lowest empty levels of the same cell with nothing added. They can be tail states, and they and the film's own traps can lie on the miscoordinated atoms that a fast quench leaves. U is the level at which a charge gains an electron less that at which it loses one. It is given only at sites where every carrier is on or beside the defect, and the spin on the Cu changes in both steps with no bond between anions made or broken, so its mean needn't be the difference of the mean levels. A carrier counts as spread if under about half of it lies in a sphere of 15 atoms' volume. So small a cell can't hold a shallow, hydrogen-like state. A state with no unpaired electron is spin-restricted. Some vertical levels' final states were also tried with two unpaired electrons, of parallel or opposed spins, and the lowest that is on or beside the defect counts. Each method has its own state of each charge, which is the lowest that it found before any correction, except that one with a spread carrier has to be 0.7 eV lower to count, and one with a carrier trapped elsewhere 0.5 eV. Charges that weren't tried can be lower, as the film itself can trap further carriers. A bond is any contact within 0.45 Å of the covalent radii's sum that no third atom bridges at over 80°. But two cations, or two anions, that have two N or O neighbours in common count as bonded only if they share a filled orbital near the gap. Formation energies have the Fermi level at the method's own valence edge, and exchange atoms with fcc Cu. They leave out what the glass itself gained, where undoing the defect shows a gain. If the Cu held all the change, its formal valence would be the charge. An atom's spin or share is that in its Voronoi cell. Where a state lists contacts between the film's cations, two that have an N or O neighbour in common appear only if they share a filled orbital near the gap. A real bond can be missing from that list.", "charges_tried": ["+3", "+2", "+1", "0", "−1"], "site": "3 of 6", "place_angstrom": [7.65, 6.1, 1.38], "the_host_cells_atoms_by_number_of_bonds_in_r2scan": {"Al": {"4": 30, "5": 18}, "N": {"4": 16}, "O": {"2": 2, "3": 42, "4": 4}}, "structure_before_relaxing_made_from_the_r2scan_host": {"lattice_angstrom": [[10.847, -0.147, 0.051], [-0.147, 10.408, 0.004], [0.052, 0.003, 10.588]], "positions_angstrom": {"Al1": [5.86, 2.33, 2.82], "Al2": [1.14, 2.17, 2.41], "Al3": [4.69, 9.88, 2.21], "Al4": [3.04, 9.25, 5.79], "Al5": [9.18, 1.27, 5.56], "Al6": [9.52, 7.9, 7.76], "Al7": [4.68, 2.75, 0.03], "Al8": [5.92, 0.43, 5.23], "Al9": [10.06, 4.05, 5.0], "Al10": [2.42, 0.37, 0.4], "Al11": [1.99, 4.56, 0.81], "Al12": [1.47, 9.47, 2.86], "Al13": [9.42, 0.14, 8.49], "Al14": [7.47, 4.76, 3.58], "Al15": [8.58, 6.96, 5.3], "Al16": [4.9, 5.18, 2.05], "Al17": [6.89, 4.05, 8.96], "Al18": [5.64, 7.98, 4.81], "Al19": [2.44, 7.37, 8.73], "Al20": [6.34, 5.87, 6.72], "Al21": [0.89, 0.47, 5.05], "Al22": [10.2, 4.46, 2.13], "Al23": [5.68, 1.52, 8.08], "Al24": [4.37, 9.82, 9.83], "Al25": [8.96, 5.16, 7.71], "Al26": [10.89, 2.48, 7.29], "Al27": [6.15, 7.39, 1.9], "Al28": [7.28, 9.1, 10.59], "Al29": [8.81, 2.18, 2.23], "Al30": [2.03, 5.33, 3.52], "Al31": [9.88, 5.41, 10.22], "Al32": [7.65, 1.55, 0.05], "Al33": [7.11, 3.13, 5.82], "Al34": [10.86, 2.39, 10.4], "Al35": [1.05, 7.64, 5.66], "Al36": [4.49, 4.1, 4.77], "Al37": [3.51, 6.43, 6.39], "Al38": [8.67, 9.84, 3.88], "Al39": [9.2, 7.65, 2.17], "Al40": [1.35, 4.98, 6.85], "Al41": [6.47, 8.73, 7.71], "Al42": [3.14, 1.87, 6.47], "Al43": [3.14, 7.53, 0.86], "Al44": [1.42, 9.88, 8.01], "Al45": [0.61, 7.22, 1.1], "Al46": [10.03, 10.27, 1.04], "Al47": [3.24, 3.97, 8.44], "Al48": [5.34, 6.79, 9.55], "N49": [9.84, 6.17, 1.33], "N50": [2.04, 6.25, 1.81], "N51": [10.41, 4.31, 6.87], "N52": [2.11, 8.34, 7.2], "N53": [4.8, 6.65, 0.9], "N54": [2.94, 9.36, 1.62], "N55": [2.71, 5.7, 8.02], "N56": [0.28, 4.31, 0.18], "N57": [7.26, 4.31, 7.17], "N58": [1.93, 5.99, 5.39], "N59": [0.84, 1.2, 0.79], "N60": [6.37, 2.37, 9.6], "N61": [6.18, 3.52, 4.22], "N62": [-0.07, 8.85, 1.8], "N63": [8.71, -0.05, 10.26], "N64": [1.57, 9.09, 4.64], "O65": [4.05, 1.11, 0.27], "O66": [1.88, 3.29, 7.37], "O67": [5.08, 3.45, 1.61], "O68": [7.68, 0.53, 4.61], "O69": [6.18, 9.21, 5.92], "O70": [4.01, 10.74, 5.91], "O71": [8.46, 3.96, 2.39], "O72": [9.21, 0.36, 2.44], "O73": [1.53, 0.82, 3.41], "O74": [4.01, 7.81, 5.34], "O75": [1.78, 0.65, 6.67], "O76": [6.71, 6.66, 5.12], "O77": [5.5, 5.04, 9.3], "O78": [10.02, 6.49, 8.78], "O79": [7.69, 8.11, 1.38], "O80": [3.37, 2.87, 5.1], "O81": [7.11, 1.71, 1.76], "O82": [9.13, 1.43, 7.29], "O83": [5.59, 9.62, 0.63], "O84": [3.95, 8.03, 9.59], "O85": [6.5, 5.83, 2.6], "O86": [10.93, 1.62, 8.85], "O87": [5.53, 8.53, 3.12], "O88": [6.33, 1.68, 6.46], "O89": [3.89, 5.17, 3.5], "O90": [9.89, 10.2, 5.06], "O91": [8.23, 9.2, 7.74], "O92": [0.24, 4.96, 3.65], "O93": [4.14, 2.42, 7.94], "O94": [1.62, 7.53, 10.26], "O95": [5.42, 7.16, 7.59], "O96": [10.42, 2.67, 2.74], "O97": [10.18, 7.5, 6.08], "O98": [-0.25, 9.47, 8.3], "O99": [6.72, 7.94, 9.44], "O100": [3.24, 3.76, 10.23], "O101": [8.67, 2.87, 5.01], "O102": [8.14, 6.7, 7.09], "O103": [2.55, 10.19, 9.34], "O104": [8.51, 4.61, 9.43], "O105": [8.79, 5.36, 4.62], "O106": [0.13, 2.18, 5.47], "O107": [5.47, 10.18, 8.47], "O108": [4.74, 5.15, 6.16], "O109": [8.63, 8.07, 3.82], "O110": [5.2, 0.76, 3.4], "O111": [9.16, 2.33, 0.44], "O112": [2.15, 3.59, 2.28], "Cu113": [7.65, 6.1, 1.38]}}, "gap_in_hse06_ev": 4.9, "gap_in_r2scan_ev": 3.96, "levels": [{"charges": "+3/+2", "above_valence_edge_in_hse06_ev": 1.4, "below_conduction_edge_in_hse06_ev": 3.5, "above_valence_edge_in_r2scan_ev": 0.4, "notes_on_hse06": ["Here a carrier lies mainly on the film's atoms beyond the defect's first neighbours at charge +3, in a trap that the film has anyway or that the defect made."]}, {"charges": "+2/+1", "above_valence_edge_in_hse06_ev": 1.04, "below_conduction_edge_in_hse06_ev": 3.85, "above_valence_edge_in_r2scan_ev": 0.37}, {"charges": "+1/0", "above_valence_edge_in_hse06_ev": 4.12, "below_conduction_edge_in_hse06_ev": 0.78, "above_valence_edge_in_r2scan_ev": 3.3}, {"charges": "0/−1", "above_valence_edge_in_hse06_ev": 3.73, "below_conduction_edge_in_hse06_ev": 1.17, "above_valence_edge_in_r2scan_ev": 2.9}, {"charges": "+3/+1", "above_valence_edge_in_hse06_ev": 1.22, "below_conduction_edge_in_hse06_ev": 3.68, "above_valence_edge_in_r2scan_ev": 0.39, "notes_on_hse06": ["Here a carrier lies mainly on the film's atoms beyond the defect's first neighbours at charge +3, in a trap that the film has anyway or that the defect made."]}, {"charges": "+1/−1", "above_valence_edge_in_hse06_ev": 3.93, "below_conduction_edge_in_hse06_ev": 0.97, "above_valence_edge_in_r2scan_ev": 3.1}], "vertical_levels": [{"from_charge": "+2", "to_charge": "+1", "above_valence_edge_in_hse06_ev": 2.44, "below_conduction_edge_in_hse06_ev": 2.46}, {"from_charge": "+1", "to_charge": "+2", "above_valence_edge_in_hse06_ev": -0.43, "below_conduction_edge_in_hse06_ev": 5.32, "notes_on_hse06": ["Here it lies within the valence band."]}, {"from_charge": "0", "to_charge": "+1", "above_valence_edge_in_hse06_ev": 2.33, "below_conduction_edge_in_hse06_ev": 2.57}, {"from_charge": "0", "to_charge": "−1", "above_valence_edge_in_hse06_ev": 5.1, "below_conduction_edge_in_hse06_ev": -0.2, "notes_on_hse06": ["Here it lies within the conduction band."]}, {"from_charge": "−1", "to_charge": "0", "above_valence_edge_in_hse06_ev": 1.35, "below_conduction_edge_in_hse06_ev": 3.55}], "u_by_charge_in_hse06_ev": {"+1": 3.08, "0": -0.39}, "states_in_hse06": [{"charge": "+3", "unpaired_electrons": 0, "carriers": "some trapped elsewhere in the film", "lowest_of_the_charges_tried_at_fermi_levels": "below 1.22 eV", "formation_energy_in_r2scan_ev": -0.75, "correction_included_in_hse06_ev": 1.93, "bonds_of_the_added_Cu": "O at 1.98, O at 2.06, O at 2.12 Å", "new_bonds_between_anions": ["N55–N58 at 1.69 Å"], "trapped_pairs": [{"what": "two holes, in a new bond", "mainly_on": [{"atom": "N55", "from_the_added_atom_angstrom": 6.0, "bonds": "N at 1.69, Al at 1.89, Al at 1.91, Al at 1.98, Al at 2.16 Å"}, {"atom": "N58", "from_the_added_atom_angstrom": 7.0, "bonds": "N at 1.69, Al at 1.89, Al at 1.92, Al at 1.96 Å"}]}], "other_minima": [{"uncorrected_energy_over_this_in_hse06_ev": 0.11, "unpaired_electrons": 0}, {"uncorrected_energy_over_this_in_hse06_ev": 0.17, "unpaired_electrons": 0}, {"uncorrected_energy_over_this_in_hse06_ev": 0.59, "unpaired_electrons": 2}, {"uncorrected_energy_over_this_in_hse06_ev": 3.05, "unpaired_electrons": 2}], "unpaired_electrons_tried_in_either_method": [0, 2], "starts": {"HSE06": 6, "r²SCAN": 27}, "largest_force_ev_per_angstrom": 0.02, "relaxed_positions_of_atoms_that_moved_over_0.15_angstrom": {"Al2": [1.0, 2.17, 2.34], "Al9": [10.38, 3.8, 5.3], "Al11": [1.97, 4.53, 0.46], "Al13": [9.34, -0.01, 8.47], "Al14": [7.31, 4.94, 3.74], "Al15": [8.72, 6.99, 5.24], "Al19": [2.41, 7.8, 8.78], "Al22": [9.93, 4.75, 2.83], "Al26": [11.43, 2.4, 7.28], "Al27": [6.07, 7.46, 1.78], "Al29": [8.86, 2.3, 2.15], "Al30": [2.07, 5.01, 3.08], "Al34": [10.93, 2.36, 10.17], "Al35": [1.09, 7.82, 6.05], "Al37": [3.73, 6.53, 6.6], "Al40": [1.01, 5.01, 7.92], "Al42": [3.39, 1.79, 6.37], "Al44": [1.3, 10.26, 8.13], "Al47": [3.61, 4.12, 8.32], "N49": [9.9, 6.04, 1.41], "N50": [2.03, 6.13, 1.6], "N51": [10.39, 4.12, 7.12], "N52": [2.15, 8.76, 7.29], "N55": [2.68, 6.05, 8.12], "N56": [0.5, 4.34, -0.67], "N58": [1.88, 6.12, 6.62], "O65": [4.11, 1.05, 0.42], "O66": [2.04, 3.52, 7.63], "O71": [8.26, 4.0, 2.49], "O72": [9.34, 0.51, 2.45], "O75": [1.8, 0.95, 6.68], "O76": [6.68, 6.44, 4.99], "O77": [5.29, 5.05, 9.01], "O82": [8.95, 1.3, 7.41], "O86": [11.17, 1.36, 8.72], "O91": [8.19, 9.04, 7.78], "O92": [0.54, 4.96, 4.01], "O93": [4.28, 2.43, 7.81], "O94": [1.58, 7.71, 10.29], "O96": [10.4, 2.96, 2.74], "O100": [3.38, 3.76, 10.12], "O101": [8.76, 2.95, 5.11], "O102": [8.16, 6.59, 6.97], "O104": [8.28, 4.78, 9.58], "O105": [8.97, 5.5, 4.28], "O108": [4.66, 5.05, 6.29], "O111": [9.24, 2.46, 0.33], "O112": [2.05, 3.55, 2.0], "Cu113": [7.58, 5.03, 0.85]}}, {"charge": "+2", "unpaired_electrons": 1, "carriers": "on or beside the defect", "formation_energy_in_r2scan_ev": -0.35, "correction_included_in_hse06_ev": 1.25, "bonds_of_the_added_Cu": "O at 1.98, O at 2.00, O at 2.03, O at 2.14 Å", "atoms_with_most_spin": [{"atom": "Cu113", "spin": 0.72}], "other_minima": [{"uncorrected_energy_over_this_in_hse06_ev": 0.15, "unpaired_electrons": 1}, {"uncorrected_energy_over_this_in_hse06_ev": 0.38, "unpaired_electrons": 1, "carriers": "some trapped elsewhere in the film"}], "unpaired_electrons_tried_in_either_method": [1], "starts": {"HSE06": 3, "r²SCAN": 19}, "largest_force_ev_per_angstrom": 0.035, "relaxed_positions_of_atoms_that_moved_over_0.15_angstrom": {"Al31": [10.07, 5.43, 10.12], "Al47": [3.09, 3.86, 8.44], "O71": [8.41, 4.09, 2.26], "O76": [6.7, 6.56, 4.98], "O77": [6.19, 5.22, 9.89], "O85": [6.57, 5.77, 2.37], "O95": [5.51, 7.06, 7.7], "O104": [8.62, 4.54, 9.53], "Cu113": [7.49, 4.97, 0.74]}}, {"charge": "+1", "unpaired_electrons": 0, "carriers": "on or beside the defect", "lowest_of_the_charges_tried_at_fermi_levels": "above 1.22 eV and below 3.93 eV", "formation_energy_in_r2scan_ev": 0.02, "correction_included_in_hse06_ev": 0.42, "bonds_of_the_added_Cu": "O at 2.04, O at 2.10, O at 2.13, N at 2.44 Å", "other_minima": [{"uncorrected_energy_over_this_in_hse06_ev": 0.34, "unpaired_electrons": 0}], "unpaired_electrons_tried_in_either_method": [0, 2], "starts": {"HSE06": 2, "r²SCAN": 17}, "largest_force_ev_per_angstrom": 0.011, "relaxed_positions_of_atoms_that_moved_over_0.15_angstrom": {"O85": [6.56, 5.79, 2.46], "Cu113": [7.69, 5.1, 0.8]}}, {"charge": "0", "unpaired_electrons": 1, "carriers": "on or beside the defect", "formation_energy_in_r2scan_ev": 3.33, "bonds_of_the_added_Cu": "O at 2.11, O at 2.29, O at 2.35, Al at 2.54 Å", "atoms_with_most_spin": [{"atom": "Cu113", "spin": 0.39}, {"atom": "Al17", "spin": 0.14, "from_the_added_atom_angstrom": 2.5, "bonds": "O at 1.84, O at 1.85, N at 1.89, N at 1.91, Cu at 2.54 Å"}, {"atom": "O104", "spin": 0.11, "from_the_added_atom_angstrom": 2.3, "bonds": "Al at 1.79, Al at 1.84, Al at 1.85, Cu at 2.35 Å"}], "unpaired_electrons_tried_in_either_method": [1], "starts": {"HSE06": 1, "r²SCAN": 14}, "largest_force_ev_per_angstrom": 0.029, "relaxed_positions_of_atoms_that_moved_over_0.15_angstrom": {"Al47": [3.65, 4.21, 8.52], "O77": [5.28, 5.01, 9.02], "O104": [8.69, 4.46, 9.33], "Cu113": [7.52, 4.96, 0.75]}}, {"charge": "−1", "unpaired_electrons": 0, "carriers": "on or beside the defect", "lowest_of_the_charges_tried_at_fermi_levels": "above 3.93 eV", "formation_energy_in_r2scan_ev": 6.23, "correction_included_in_hse06_ev": -0.15, "bonds_of_the_added_Cu": "O at 2.26, N at 2.36, O at 2.40, Al at 2.41, Al at 2.42 Å", "unpaired_electrons_tried_in_either_method": [0], "starts": {"HSE06": 2, "r²SCAN": 13}, "largest_force_ev_per_angstrom": 0.017, "relaxed_positions_of_atoms_that_moved_over_0.15_angstrom": {"Al9": [10.1, 3.99, 4.8], "Al17": [6.81, 4.17, 9.13], "Al25": [9.15, 4.99, 7.58], "Al26": [10.76, 2.61, 7.42], "Al31": [10.0, 5.13, 10.06], "Al34": [10.78, 2.45, 10.22], "Al40": [1.45, 4.91, 6.72], "Al42": [3.08, 1.98, 6.56], "Al47": [3.5, 4.16, 8.51], "N51": [10.53, 4.36, 6.54], "N56": [0.33, 4.23, 0.38], "N57": [7.35, 4.31, 7.31], "O77": [5.18, 4.98, 9.05], "O78": [9.91, 6.32, 8.72], "O86": [11.02, 1.36, 8.79], "O92": [0.27, 5.09, 3.55], "O96": [10.39, 2.72, 2.97], "O104": [9.87, 3.71, 8.88], "O106": [0.11, 2.07, 5.62], "Cu113": [7.78, 5.12, 0.52]}}]}